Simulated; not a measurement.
{"defect": "a vacancy of O", "place": "6.7 Å from the electrode's outer plane at interface 2, in the monoclinic HfO₂", "stack": "monoclinic HfO₂(010) between TiN(001) electrodes with 7.5 more O per nm²", "series": ["A vacancy of O (3-fold in the interior), in a stack of monoclinic HfO₂(010) between TiN(001) electrodes with 7.5 more O per nm², by its depth"], "model": "The clean cell has 304 atoms and an area of 107 Å², with sides of 10.6 and 10.7 Å. It repeats the electrode and the oxide with no vacuum, so it's a shorted capacitor with two interfaces, whose outer planes of metal are 21.9 Å apart. The electrode is 5 atomic planes of rock-salt TiN(001). It's strained by +2.5% and −3.0% in the plane, to fit the oxide, which has r²SCAN's lattice. The oxide has 8 O atoms beyond its formula for each interface. From interface 1 to 2, its planes of 8 cations have 16, 16, 16, 16, 16, 16, 16 and 16 O atoms before, between and after them. The learned potential PET-MAD annealed its faces from 2200 K, with springs that kept the electrode whole and the layers from mixing. r²SCAN took the lowest of 3 such stacks, tried 14 local disturbances on it (none of the last round lowered it by over 0.06 eV), and relaxed its atoms and period. It is one model, and a real interface has many structures.", "method": "Plane-wave PAW DFT, with waves that fade out about a cutoff of 510 eV and end at 561, a shifted 2×2×1 k-mesh and 0.2 eV of Gaussian smearing, extrapolated to none. The meta-GGA r²SCAN and the screened hybrid HSE06 each relaxed all the atoms, and the meta-GGA LAK is a single point on r²SCAN's structures. Each functional's last run had a search for lower electronic states, and a free spin unless a note says otherwise. A hybrid gives the oxide the widest gap of these, and is the least suited to the metal. The learned potential PET-MAD relaxed 9 starts at this site. r²SCAN relaxed 2 of the resulting forms and the unrelaxed site, and then the lowest with its ions moved as for a higher and a lower charge. HSE06 began from r²SCAN's lowest, from any near rival of another charge, from the unrelaxed site, and with those moves if a level lay near the Fermi level. Before r²SCAN's lowest form was chosen, another learned potential relaxed 64 distortions of the best so far, which gave no new form to try. The lattice is the clean stack's. Every formation energy includes r²SCAN's step to a 4×4×1 mesh, which is −0.08 eV. The oxide's band edges are its bulk's in the same functional, lined up by the potential at its inner atoms. The cell is neutral, so any charge on the defect comes from the electrodes, whose Fermi level sets it. Every value is for this cell's 9.4 × 10¹³ defects per cm², with no correction to a lone defect. Inside the oxide that density favours smaller charges, lowers a positive defect's levels and raises a negative one's. No value has vibrations or temperature.", "known_errors": "Against 10 measured barriers for electrons, in stacks with stoichiometric interfaces, HSE06 was 1.34 eV off on average (42% of their size), mostly too low. That failed our check, as it did no better between like cases than predicting no change. Against 8 measured barriers for electrons, in stacks with oxidised interfaces, HSE06 was 0.80 eV off on average (25% of their size), mostly too low. That failed our check, as it did no better between like cases than predicting no change. A defect's shift of the barrier had the measured sign in 9 of 9 cases in HSE06, as a median over sites, though 7 of those medians were under 0.1 eV. No formation energy or size of a shift was checked. Where this model's barriers differ from a real gate's, a defect inside the oxide can take another charge there, and its energy differs by about its charge times that. In r²SCAN, doubling the cell's area (at one k-point) lowered the formation energies of charged defects inside the oxide by 0.07 to 0.21 eV in HfO₂ (four cases, averaging 3.5% of their mean size) and by 0.4 to 0.5 eV in SiO₂ (three, 23%). It moved two in amorphous Al₂O₃ by −0.1 and +0.7 eV, the second of which had rebuilt the small cell's glass, and two at an interface by up to 0.06 eV. A harder search, from other random starts, agreed within 0.02 eV in 22 of 23 sampled cases, and lowered one O vacancy in a glass by 1.4 eV (23%). Both used only PET-MAD. Further starts from another learned potential lowered 5 of 50 cases by over 0.1 eV, by a median of 0.4 eV (19%) and up to 4.8, and the method says whether this case had those. No search annealed, so a lower form can still be missed, above all in a glass.", "notes": ["In HSE06 and r²SCAN the bonding also changed over 5 Å from the defect (N11–Ti23, N12–Ti23 and N5–Ti8), which is particular to this model, and the bands' shifts include that dipole.", "By a continuum model that is good to about a factor of two, with a charge of +2 its periodic copies raise the formation energy by roughly 0.2 eV, against a lone defect's between the same electrodes."], "conventions": "A formation energy exchanges atoms with O₂ molecules. Edges and peaks count from the Fermi level, and the near atoms' places from the defect, with z rising through the oxide from interface 1 to 2. The barrier runs from the Fermi level to the oxide's conduction edge, and HSE06's is for its own relaxed stack. The bands' shift fades towards a far electrode because the two are shorted. A peak is one in the density of Kohn–Sham states on the oxide's atoms near the defect, between −5 and +2.8 eV, and isn't a charge transition level. An orbital of both spins that lay wholly on those atoms would count as two states. The defect's charge state counts from the clean site, and is inferred from the count of electrons, the spin and the electrode's gain of Bader electrons, where those agree. Other charge states are given if they were found within 0.7 eV in r²SCAN, or 0.35 in HSE06. The electrode's gain is a tenth to four fifths of the charge, since the oxide's polarisation offsets part of it, and its outer layer can take part. The energy of moving this site's O atom elsewhere is the vacancy's formation energy plus that of the O in its new place, in a separate cell with r²SCAN's structure, so the two don't interact. A negative scavenging energy means that the electrode's interior would take it. An O that is added at the interface often takes another's site and pushes that one along it or into the oxide, so its energy depends on this model's structure.", "the_site_in_the_clean_stack_in_r²SCAN": [{"atom": "O248", "bonds_angstrom": ["Hf 2.03", "Hf 2.08", "Hf 2.13"], "bader_charge": -1.34}], "formation_energy_eV": {"HSE06": 5.64, "LAK": 5.82, "r²SCAN": 5.66}, "inferred_charge_state": {"HSE06": "+2", "LAK": "+2", "r²SCAN": "+2"}, "other_charge_states_found_eV_higher": {"HSE06": {"+1": 0.11}}, "scavenging_energies_eV": {"on an inner site of the electrode's N, which is pushed towards the interface or into it": {"HSE06": 5.07, "LAK": 5.24, "r²SCAN": 4.96}, "in a vacancy of N that the electrode already has": {"HSE06": 0.9, "LAK": 0.63, "r²SCAN": 0.47}}, "moving_its_O_to_the_nearer_interface_eV": {"HSE06": 3.38, "LAK": 3.57, "r²SCAN": 3.35}, "electron_barrier_of_the_clean_interface_eV": {"HSE06": 2.16, "LAK": 2.04, "r²SCAN": 1.93}, "agreement_of_the_functionals": {"formation_energy": "the same sign in all, with a spread of 0.18 eV, or 3% of its mean size"}, "relaxed_structure": {"HSE06": {"bonds_angstrom": {"Hf231": {"O223": 2.01, "O215": 2.03, "O220": 2.11, "O238": 2.11, "O235": 2.12, "O241": 2.12}, "Hf256": {"O266": 2.02, "O262": 2.04, "O271": 2.05, "O260": 2.07, "O244": 2.11, "O240": 2.24}, "Hf252": {"O264": 1.99, "O260": 2.0, "O236": 2.07, "O238": 2.11, "O268": 2.15, "O242": 2.19}}, "distances_across_the_vacancy_angstrom": {"Hf256–Hf252": {"now": 3.68, "clean": 3.31}, "Hf231–Hf252": {"now": 3.79, "clean": 3.4}, "Hf231–Hf256": {"now": 4.38, "clean": 3.93}}, "new_bonds_between_host_atoms_angstrom": {"N11–Ti23": 2.34, "N12–Ti23": 2.43}, "broken_bonds_angstrom": {"N5–Ti8": 2.84}, "largest_move_of_a_host_atom_angstrom": {"within 5 Å": 0.35, "beyond": 0.4}, "near_atoms_angstrom": {"O238": [0.45, 2.1, -0.49], "O260": [1.35, -0.55, 1.74], "Hf231": [-1.08, 1.19, -1.63], "Hf252": [1.82, 1.16, 0.82], "Hf256": [-0.12, -1.94, 1.28], "O235": [-2.45, -0.02, -0.56], "O223": [-0.87, -0.64, -2.44], "O236": [2.59, 0.02, -0.73], "O271": [-1.2, -0.64, 2.44], "O240": [1.33, -2.55, -0.32], "O268": [0.28, 2.03, 2.05], "O244": [-1.29, -2.63, -0.33], "O241": [-2.21, 2.49, -0.39], "Hf228": [2.61, -1.69, -1.86], "O220": [0.29, 2.02, -3.01], "Hf227": [-2.67, -1.7, -1.83], "Hf253": [-1.01, 3.35, 1.12], "O242": [3.13, 2.47, -0.35], "O266": [1.17, -3.03, 2.39], "O262": [-1.5, -3.15, 2.17], "O264": [2.97, 1.97, 2.23], "O215": [-2.35, 1.98, -3.0]}}, "r²SCAN": {"bonds_angstrom": {"Hf231": {"O223": 2.01, "O215": 2.03, "O220": 2.11, "O238": 2.12, "O241": 2.12, "O235": 2.12}, "Hf256": {"O266": 2.02, "O262": 2.04, "O271": 2.05, "O260": 2.07, "O244": 2.11, "O240": 2.24}, "Hf252": {"O264": 1.99, "O260": 1.99, "O236": 2.06, "O238": 2.11, "O268": 2.16, "O242": 2.2}}, "distances_across_the_vacancy_angstrom": {"Hf256–Hf252": {"now": 3.67, "clean": 3.31}, "Hf231–Hf252": {"now": 3.77, "clean": 3.4}, "Hf231–Hf256": {"now": 4.37, "clean": 3.93}}, "new_bonds_between_host_atoms_angstrom": {"N11–Ti23": 2.47, "N12–Ti23": 2.4}, "largest_move_of_a_host_atom_angstrom": {"within 5 Å": 0.35, "beyond": 0.36}}}, "other_minima_without_the_electronic_search": {"HSE06": [{"eV_higher": 0.11, "spin_in_the_oxide_muB": 1.0}], "r²SCAN": [{"eV_higher": 0.29, "spin_in_the_oxide_muB": 0.8}]}, "electrons": {"HSE06": {"oxide_edges_nearest_the_defect_in_the_clean_stack_eV": {"valence": -3.52, "conduction": 2.16}, "those_edges_as_the_layer_of_defects_shifts_them_eV": {"valence": -4.07, "conduction": 1.61}, "peaks_that_it_adds_in_that_gap": [{"eV": 1.31, "state": "empty", "states_on_the_near_atoms": 1.6, "mostly_on": ["Hf256", "Hf231", "Hf252", "O238"]}], "bader_electrons_gained_by_the_electrode": 0.76, "bader_charges": {"Hf231": 2.73, "Hf256": 2.72, "Hf252": 2.74}, "their_changes_from_the_clean_stack": {"Hf231": -0.04, "Hf256": -0.06, "Hf252": -0.03}, "spin_on_the_near_atoms_muB": 0.0, "shift_of_the_oxide's_bands_eV_by_distance_from_that_interface": {"4 Å": -0.4, "9 Å": -0.56, "12 Å": -0.47, "15 Å": -0.34, "18 Å": -0.19}}, "LAK": {"oxide_edges_nearest_the_defect_in_the_clean_stack_eV": {"valence": -2.76, "conduction": 2.04}, "those_edges_as_the_layer_of_defects_shifts_them_eV": {"valence": -3.3, "conduction": 1.5}, "peaks_that_it_adds_in_that_gap": [{"eV": 0.99, "state": "empty", "states_on_the_near_atoms": 1.7, "mostly_on": ["Hf256", "Hf231", "Hf252", "O238"]}], "bader_electrons_gained_by_the_electrode": 0.76, "bader_charges": {"Hf231": 2.73, "Hf256": 2.73, "Hf252": 2.74}, "their_changes_from_the_clean_stack": {"Hf231": -0.04, "Hf256": -0.06, "Hf252": -0.04}, "spin_on_the_near_atoms_muB": 0.0, "shift_of_the_oxide's_bands_eV_by_distance_from_that_interface": {"4 Å": -0.39, "9 Å": -0.54, "12 Å": -0.45, "15 Å": -0.31, "18 Å": -0.17}}, "r²SCAN": {"oxide_edges_nearest_the_defect_in_the_clean_stack_eV": {"valence": -2.65, "conduction": 1.93}, "those_edges_as_the_layer_of_defects_shifts_them_eV": {"valence": -3.17, "conduction": 1.41}, "peaks_that_it_adds_in_that_gap": [{"eV": 1.08, "state": "empty", "states_on_the_near_atoms": 1.6, "mostly_on": ["Hf256", "Hf231", "Hf252", "O238"]}], "bader_electrons_gained_by_the_electrode": 0.72, "bader_charges": {"Hf231": 2.68, "Hf256": 2.68, "Hf252": 2.69}, "their_changes_from_the_clean_stack": {"Hf231": -0.04, "Hf256": -0.06, "Hf252": -0.04}, "spin_on_the_near_atoms_muB": 0.0, "shift_of_the_oxide's_bands_eV_by_distance_from_that_interface": {"4 Å": -0.37, "9 Å": -0.53, "12 Å": -0.43, "15 Å": -0.3, "18 Å": -0.16}}}, "run_times": ["search of the defect's forms with the learned potential PET-MAD, 5 runs (303 to 305 atoms): 111 to 562 s each on 16 vCPUs (AMD EPYC, Intel Xeon).", "relaxation with r²SCAN, 20 runs (303 to 305 atoms): 142 to 1,295 s each on 16 vCPUs (AMD EPYC, Intel Xeon).", "single point with r²SCAN, 12 runs (303 to 305 atoms): 286 to 3,823 s each on 32 vCPUs (AMD EPYC, Intel Xeon).", "relaxation with r²SCAN, 5 runs (303 atoms): 444 to 2,674 s each on 32 vCPUs (AMD EPYC, Intel Xeon).", "relaxations with a learned potential, and not DFT, 5 runs (303 to 305 atoms): 10 to 12 s each on one shared H100.", "single point with r²SCAN (303 atoms): 20 s on one H100.", "relaxation with r²SCAN (304 atoms): 23 s on one H100.", "single point with HSE06, 6 runs (303 to 305 atoms): 528 to 1,421 s each on one H200.", "relaxation with HSE06 (304 atoms): 57 s on one H200.", "relaxation with HSE06, 5 runs (303 to 304 atoms): 77 to 482 s each on one H100.", "single point with HSE06, 2 runs (303 atoms): 328 to 660 s each on one H100.", "single point with LAK, 5 runs (303 to 305 atoms): 719 to 1,458 s each on 32 vCPUs (AMD EPYC).", "single point with LAK, 2 runs (303 atoms): 46 to 65 s each on one H100.", "survey of an interstitial's places with the learned potential PET-MAD, 2 runs (305 atoms): 151 to 242 s each on 16 vCPUs (Intel Xeon).", "single point with PBEsol, 5 runs (303 to 305 atoms): 434 to 778 s each on 32 vCPUs (AMD EPYC, Intel Xeon)."]}